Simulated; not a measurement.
{"formula": "Zn5Te4S", "space_group": "Imm2", "property": "point defect", "of": {"defect": "F on S's site"}, "method": {"name": "HSE06 supercell at one k-point, with the atoms held where r²SCAN+rVV10 left them after a search in PBEsol, and corrected for its size", "program": "VASP 6.6.1, with our DFT code for the band gap and the permittivities, and pydefect 0.10.1 for the correction"}, "notes": ["Charges from +1 to −1 were calculated, in a supercell of 50 atoms whose images lie 10.3 Å apart. There, at one mean-value k-point, away from Γ, VASP relaxed eleven defect structures with PBEsol, and then, with r²SCAN+rVV10, the best at each charge that the defect held. A relaxation stops, often at its first step in the second functional, once it is predicted to gain under 4 meV more in the first or 8 meV in the second, and that gain is counted. One that runs out of steps may have up to 50 meV left. The size correction (after Kumagai and Oba) uses a static permittivity of 10.1 to 10.5 by axis.", "Only the nearest neighbours are listed, so longer bonds may be left out.", "The remaining notes are on the crystal's structure and ground state.", "The gap in r²SCAN+rVV10 is typically 20 to 30% too narrow, by our tests.", "With spin–orbit coupling a gap in r²SCAN+rVV10 is usually too narrow, so it needn't be nearer the real one than the gap without."], "caution": "Some of these results are doubtful; see the notes after them.", "values": {"host_band_gap_eV": 1.97, "stable_charges": [1, -1], "transition_levels": [{"charges": "+1/-1", "above_valence_band_eV": 1.23, "below_conduction_band_eV": 0.74}]}, "structure": {"cell": {"a": 4.204, "b": 21.059, "c": 5.909}, "sites": [["Zn", "2a", 0, 0, 0], ["Zn", "4d", 0, 0.2007, 0.0522], ["Zn", "4d", 0, 0.4113, 0.0535], ["Te", "4d", 0, 0.0953, 0.2894], ["Te", "4d", 0, 0.3048, 0.2916], ["S", "2b", 0, 0.5, 0.2928]], "relaxed_in": "r²SCAN+rVV10", "starting_structure": "a calculated one, made by putting other elements into a structure from the Materials Project or the Crystallography Open Database and relaxing it with the learned potential PET-OMat"}, "ground_state": {"method": "r²SCAN+rVV10", "program": "our DFT code", "energy_above_hull_meV_per_atom": 30, "magnetic_order": "none"}, "notes_on_the_results": {"notes": ["VASP then ran HSE06 on three of the defect's structures and on the perfect cell, with the atoms held. Those are the states that were stable in r²SCAN or might become so, and the hybrid hasn't tested any other charge. The valence-band top is the perfect cell's highest level, moved by r²SCAN's step from its k-point to the true top, and the gap of 2.0 eV is HSE06's by our DFT code. These values leave out spin–orbit coupling, which narrows the ground state's gap by 0.16 eV.", "As the Fermi level rises through the gap, the defect's charge goes from +1 to −1. (+1/−1) lies 1.23 eV above the valence-band top and 0.74 eV below the conduction-band bottom. It takes more than one electron at once (negative U), and there the charge 0 lies 0.47 eV higher.", "Counting from the valence-band top, the study from r²SCAN+rVV10's energies, in the same gap, has (+1/−1) at 1.07 eV.", "At a charge of +1, it has 2 Zn at 2.00 Å, where S had 4 Zn at 2.34 to 2.43 Å (of which 2 Zn are now 3.48 to 3.57 Å away), and lies 0.6 Å off the site, and 2 Zn atoms have moved 0.7 to 0.8 Å away from the defect's site. At a charge of −1, it has 2 Zn at 1.98 to 2.01 Å, where S had 4 Zn at 2.34 to 2.43 Å (of which 2 Zn are now 2.77 to 3.30 Å away), and lies 1.2 Å off the site, and one Zn atom has moved 0.9 Å towards the defect's site.", "Not every starting structure settled in the search for a distortion that traps an electron at a charge of +1, so a lower state at a charge of 0 may have been missed."], "on_the_method": {"known_error": "Twenty donors' levels were 0.13 eV from measured ones on average, but the eight deeper than 0.1 eV were 0.3 off and the worst 1.2."}}, "run_times": {"this_property": ["Our DFT code, r²SCAN single point, 2 runs (10 atoms): 11 s (40 k-points) and 23 s (200 k-points) on 4 vCPUs (AMD EPYC).", "Our DFT code, r²SCAN single point with band energies, 3 runs (10 atoms): from 10 s (40 k-points, bands at 8 k-points) to 23 s (40 k-points, bands at 60 k-points) on 4 vCPUs, summing to 46 s.", "Our DFT code, HSE06 single point with band energies (10 atoms, 48 k-points, bands at 1 k-point): 91 s on 16 vCPUs (AMD EPYC).", "Our DFT code, r²SCAN DFPT Γ-point phonons, permittivity and Born charges with their ground state (10 atoms, 64 k-points, 432-point k-mesh for the density and further k-points of its own for the field's response): 7.2 min on 4 vCPUs (Intel Xeon Platinum 8488C).", "pydefect, finite-size charge corrections, 12 runs: 2 to 3 s each on 4 vCPUs (AMD EPYC), summing to 25 s.", "Its runs, timed or not, include those on the perfect crystal, and the semilocal search for the defect's structures."]}}